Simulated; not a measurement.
{"formula": "Ga8Al3", "space_group": "C2/m", "property": "plasma frequency and Fermi velocity", "method": {"name": "r²SCAN", "program": "The DFT code and BoltzTraP2 26.3.1", "known_error": "In our tests on 28 metals, its plasma frequencies missed the measured ones by 13% in the median and were mostly too high, most of all in the magnets Fe and FeSn, at 1.7 and 2.6 times the measured."}, "notes": ["BoltzTraP2 interpolated the bands from 14405 irreducible k-points. The sums over the Fermi surface are at 300 K, without spin–orbit coupling. The plasma frequency is Drude's, unscreened. All electrons are taken to have one mean free path λ, which isn't calculated. Correlations that make electrons heavier are left out."], "values": {"plasma_frequency_eV": 10.88, "rms_fermi_velocity_1e5_m_per_s": 14.5, "resistivity_times_mean_free_path_1e-16_ohm_m2": 6.34, "lowest_plasma_frequency_eV": 10.42, "highest_plasma_frequency_eV": 11.13, "resistivity_times_mean_free_path_along_best_axis_1e-16_ohm_m2": 6.05, "resistivity_times_mean_free_path_along_worst_axis_1e-16_ohm_m2": 6.92}, "structure": {"cell": {"a": 9.156, "b": 4.189, "c": 10.09, "beta": 103.66}, "sites": [["Ga", "4i", 0.1829, 0, 0.2738], ["Ga", "4i", 0.2725, 0, 0.9095], ["Ga", "4i", 0.3664, 0, 0.5462], ["Ga", "4i", 0.455, 0, 0.1818], ["Al", "2a", 0, 0, 0], ["Al", "4i", 0.092, 0, 0.6365]], "relaxed_in": "r²SCAN", "starting_structure": "a calculated one from the Alexandria database"}, "ground_state": {"method": "r²SCAN", "program": "dft", "energy_above_hull_meV_per_atom": 126, "magnetic_order": "none"}, "notes_on_the_results": {"notes": ["The plasma frequency is 11.13 eV along b, 11.08 at 4° from the normal to the bc plane and 10.42 at 4° from c, with a root mean square of 10.88. On their own k-mesh, these sums have 0.37 states per eV and atom at the Fermi level.", "The resistivity times λ is 6.05 × 10⁻¹⁶ Ω m² along b, 6.11 at 3° from the normal to the bc plane and 6.92 at 3° from c, with a harmonic mean of 6.34."]}, "run_times": {"this_property": ["r²SCAN single point with band energies, 21 runs (11 atoms, 288 k-points): from 11 s (bands at 128 k-points) to 46 s (bands at 2,058 k-points) on 16 vCPUs, summing to 11 min.", "BoltzTraP2, band interpolation and Boltzmann transport, 4 runs (11 atoms, 9 bands): from 19 s (321 irreducible k-points) to 44 s (2,350 irreducible k-points) on 4 vCPUs (AMD EPYC), summing to 1.8 min.", "BoltzTraP2, band interpolation and Boltzmann transport, 2 runs (11 atoms, 9 bands): 3.4 min (6,918 irreducible k-points) and 9.8 min (14,405 irreducible k-points) on 32 vCPUs.", "Together these used 10 vCPU-hours."]}}